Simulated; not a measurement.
{"material": "amorphous Hf₀.₆Ga₀.₄O₁.₅₄N₀.₁₇ on GaN", "family": "amorphous insulators on GaN and silicon carbide", "design": {"channel": "GaN", "host": "Hf", "guest": "Ga", "share": 0.4, "nitrogen": 0.1}, "what": "one periodic stack of amorphous Hf₀.₆Ga₀.₄O₁.₅₄N₀.₁₇ and GaN(0001), with two interfaces", "formula": "Ga136Hf24H18N128O69", "method": "Quenched from the melt with the learned potential PET-MAD, and partly relaxed in r²SCAN with the channel's inner planes held. The barriers use this stack's line-up, HSE06 edges for the channel, and dielectric-dependent PBE0 edges for the vibrating glass. The channel is two mirrored halves, whose backs are capped with hydrogen and face each other across a gap.", "check_against_measurements": {"summary": "Barriers for holes were compared with 18 photoemission values from three groups, mostly of simple oxides on GaN. A change of insulator within one group's values was 0.63 eV off, against 1.03 eV for predicting no change, but among the metal oxides alone it was hardly better than predicting no change. Barriers for electrons failed the same check (1.6 eV off, no better than no change), and oxynitrides, the interface's own dipole and the other properties are unchecked.", "properties": {"barrier for holes": {"bar": "missed, with an error in a change of 0.63 eV, where 0.5 was allowed and predicting no change gives 1.03", "least_change_taken_as_resolved": "0.65 eV"}}, "failed": {"barrier for electrons": "an error in a change of 1.63 eV, against a bar of 0.50 and 1.60 for predicting no change"}}, "known_limit": "Against 12 measured cases on GaN and SiC, ten of this method's conduction edges were within about 0.8 eV, as often high as low. MgO's was about 3 eV too low, and that of an oxide of Al and Ti 1.5 eV too high. So a change in the barrier for electrons between insulators was no better than predicting none.", "caveats": ["By our own rule, a cell is partly crystallised if its cations' strongest Bragg peak is over half a perfect crystal's. Glassy ones have 0.15 to 0.4 of it, and some lie between.", "The hybrid's gaps of these glasses can miss those of real films by about 2 eV either way. Silica's is 9.9 eV against a measured 8.9 (Afanas'ev and Stesmans, 2000), and MgO's barriers on GaN are 2.3 eV for holes and 0.1 for electrons, against a measured 1.2 and 2.8 (Supardan and colleagues, 2019)."], "against_photoemission": "This very pair wasn't compared. In the check's HfO₂ on GaN, the barrier for holes is 0.31 eV above the median of 2 series of measurements (whose values span 1.3 eV). Nitrogen moves the valence edge, and this design may miss by another amount.", "quench_ps": 13.8, "partly_crystallised": false, "strongest_bragg_peak_of_the_cations": 0.334, "barriers_ev": {"electrons": 1.535, "holes": 0.347}, "r2scan_gap_at_one_k_point_ev": 1.901, "largest_force_left_ev_angstrom": 0.067, "structure_from_learned_potential": {"lattice_angstrom": [[9.567, 5.524, 0.0], [-9.567, 5.524, 0.0], [0.0, 0.0, 44.602]], "sites_fractional": [["Ga", 0.9918, 0.4943, 0.6295], ["Ga", 0.1685, 0.8281, 0.6289], ["Ga", 0.0032, 0.9929, 0.6291], ["Ga", 0.1621, 0.3297, 0.6263], ["Ga", 0.3313, 0.6589, 0.629], ["Ga", 0.3312, 0.1622, 0.6268], ["Ga", 0.4973, 0.4935, 0.6271], ["Ga", 0.6685, 0.8283, 0.6292], ["Ga", 0.4997, 0.9961, 0.6303], ["Ga", 0.662, 0.3299, 0.6292], ["Ga", 0.8317, 0.6603, 0.6321], ["Ga", 0.8315, 0.1583, 0.6272], ["N", 0.1639, 0.6581, 0.6157], ["N", 0.3357, 0.9963, 0.6142], ["N", 0.1632, 0.1625, 0.6142], ["N", 0.331, 0.4956, 0.6135], ["N", 0.4991, 0.8285, 0.6157], ["N", 0.4977, 0.3278, 0.6133], ["N", 0.6664, 0.6616, 0.6154], ["N", 0.8358, 0.9936, 0.6145], ["N", 0.6653, 0.1631, 0.6156], ["N", 0.8281, 0.4953, 0.6145], ["N", 0.9987, 0.8254, 0.6153], ["N", 0.994, 0.3287, 0.6139], ["Ga", 0.1662, 0.6653, 0.5713], ["Ga", 0.3341, 0.9993, 0.5707], ["Ga", 0.1659, 0.1657, 0.5704], ["Ga", 0.3334, 0.5, 0.5701], ["Ga", 0.5, 0.833, 0.5713], ["Ga", 0.5002, 0.3327, 0.5701], ["Ga", 0.6676, 0.6662, 0.5713], ["Ga", 0.8339, 0.9989, 0.5707], ["Ga", 0.6661, 0.1664, 0.5711], ["Ga", 0.8326, 0.4999, 0.5711], ["Ga", 0.9993, 0.8316, 0.5713], ["Ga", 0.9989, 0.3333, 0.5704], ["N", 0.0, 0.5, 0.5565], ["N", 0.1667, 0.8333, 0.5565], ["N", 0.0, 0.0, 0.5565], ["N", 0.1667, 0.3333, 0.5565], ["N", 0.3333, 0.6667, 0.5565], ["N", 0.3333, 0.1667, 0.5565], ["N", 0.5, 0.5, 0.5565], ["N", 0.6667, 0.8333, 0.5565], ["N", 0.5, 0.0, 0.5565], ["N", 0.6667, 0.3333, 0.5565], ["N", 0.8333, 0.6667, 0.5565], ["N", 0.8333, 0.1667, 0.5565], ["Ga", 0.0, 0.5, 0.5126], ["Ga", 0.1667, 0.8333, 0.5126], ["Ga", 0.0, 0.0, 0.5126], ["Ga", 0.1667, 0.3333, 0.5126], ["Ga", 0.3333, 0.6667, 0.5126], ["Ga", 0.3333, 0.1667, 0.5126], ["Ga", 0.5, 0.5, 0.5126], ["Ga", 0.6667, 0.8333, 0.5126], ["Ga", 0.5, 0.0, 0.5126], ["Ga", 0.6667, 0.3333, 0.5126], ["Ga", 0.8333, 0.6667, 0.5126], ["Ga", 0.8333, 0.1667, 0.5126], ["N", 0.1667, 0.6667, 0.4983], ["N", 0.3333, 1.0, 0.4983], ["N", 0.1667, 0.1667, 0.4983], ["N", 0.3333, 0.5, 0.4983], ["N", 0.5, 0.8333, 0.4983], ["N", 0.5, 0.3333, 0.4983], ["N", 0.6667, 0.6667, 0.4983], ["N", 0.8333, 1.0, 0.4983], ["N", 0.6667, 0.1667, 0.4983], ["N", 0.8333, 0.5, 0.4983], ["N", 0.0, 0.8333, 0.4983], ["N", 1.0, 0.3333, 0.4983], ["Ga", 0.1667, 0.6667, 0.4544], ["Ga", 0.3333, 1.0, 0.4544], ["Ga", 0.1667, 0.1667, 0.4544], ["Ga", 0.3333, 0.5, 0.4544], ["Ga", 0.5, 0.8333, 0.4544], ["Ga", 0.5, 0.3333, 0.4544], ["Ga", 0.6667, 0.6667, 0.4544], ["Ga", 0.8333, 1.0, 0.4544], ["Ga", 0.6667, 0.1667, 0.4544], ["Ga", 0.8333, 0.5, 0.4544], ["Ga", 0.0, 0.8333, 0.4544], ["Ga", 1.0, 0.3333, 0.4544], ["N", 0.0, 0.5, 0.44], ["N", 0.1667, 0.8333, 0.44], ["N", 0.0, 0.0, 0.44], ["N", 0.1667, 0.3333, 0.44], ["N", 0.3333, 0.6667, 0.44], ["N", 0.3333, 0.1667, 0.44], ["N", 0.5, 0.5, 0.44], ["N", 0.6667, 0.8333, 0.44], ["N", 0.5, 0.0, 0.44], ["N", 0.6667, 0.3333, 0.44], ["N", 0.8333, 0.6667, 0.44], ["N", 0.8333, 0.1667, 0.44], ["Ga", 0.0, 0.5, 0.3961], ["Ga", 0.1667, 0.8333, 0.3961], ["Ga", 0.0, 0.0, 0.3961], ["Ga", 0.1667, 0.3333, 0.3961], ["Ga", 0.3333, 0.6667, 0.3961], ["Ga", 0.3333, 0.1667, 0.3961], ["Ga", 0.5, 0.5, 0.3961], ["Ga", 0.6667, 0.8333, 0.3961], ["Ga", 0.5, 0.0, 0.3961], ["Ga", 0.6667, 0.3333, 0.3961], ["Ga", 0.8333, 0.6667, 0.3961], ["Ga", 0.8333, 0.1667, 0.3961], ["N", 0.1667, 0.6667, 0.3818], ["N", 0.3333, 1.0, 0.3818], ["N", 0.1667, 0.1667, 0.3818], ["N", 0.3333, 0.5, 0.3818], ["N", 0.5, 0.8333, 0.3818], ["N", 0.5, 0.3333, 0.3818], ["N", 0.6667, 0.6667, 0.3818], ["N", 0.8333, 1.0, 0.3818], ["N", 0.6667, 0.1667, 0.3818], ["N", 0.8333, 0.5, 0.3818], ["N", 0.0, 0.8333, 0.3818], ["N", 1.0, 0.3333, 0.3818], ["H", 0.3333, 1.0, 0.3589], ["H", 0.1667, 0.1667, 0.3589], ["H", 0.3333, 0.5, 0.3589], ["H", 0.5, 0.8333, 0.3589], ["H", 0.6667, 0.6667, 0.3589], ["H", 0.6667, 0.1667, 0.3589], ["H", 0.8333, 0.5, 0.3589], ["H", 0.0, 0.8333, 0.3589], ["H", 1.0, 0.3333, 0.3589], ["Ga", 0.9944, 0.4937, 0.9998], ["Ga", 0.1666, 0.8356, 0.0029], ["Ga", 0.9973, 0.0015, 0.9995], ["Ga", 0.1696, 0.3366, 0.9976], ["Ga", 0.3328, 0.6657, 0.0022], ["Ga", 0.3365, 0.1649, 0.0004], ["Ga", 0.4968, 0.4962, 0.998], ["Ga", 0.6672, 0.8341, 0.9998], ["Ga", 0.4969, 0.9973, 0.0015], ["Ga", 0.6678, 0.3339, 0.0028], ["Ga", 0.8368, 0.6695, 0.0006], ["Ga", 0.8314, 0.1628, 0.0015], ["N", 0.1623, 0.6636, 0.0141], ["N", 0.3323, 0.9997, 0.0162], ["N", 0.1681, 0.1685, 0.0121], ["N", 0.3337, 0.4986, 0.014], ["N", 0.5004, 0.8312, 0.0152], ["N", 0.4995, 0.3338, 0.0149], ["N", 0.6647, 0.6641, 0.0123], ["N", 0.8318, 0.9974, 0.0153], ["N", 0.6655, 0.1648, 0.0146], ["N", 0.8349, 0.502, 0.0154], ["N", 1.0, 0.8371, 0.0151], ["N", 0.0013, 0.3315, 0.014], ["Ga", 0.1657, 0.6658, 0.0584], ["Ga", 0.3336, 0.0005, 0.0592], ["Ga", 0.1668, 0.1672, 0.0573], ["Ga", 0.3334, 0.499, 0.058], ["Ga", 0.5006, 0.8332, 0.0586], ["Ga", 0.4997, 0.3338, 0.0584], ["Ga", 0.666, 0.666, 0.0574], ["Ga", 0.8332, 0.9993, 0.0586], ["Ga", 0.6666, 0.1662, 0.0586], ["Ga", 0.8343, 0.5008, 0.0587], ["Ga", 0.9997, 0.8341, 0.0586], ["Ga", 0.0009, 0.3334, 0.058], ["N", 0.0, 0.5, 0.0726], ["N", 0.1667, 0.8333, 0.0726], ["N", 0.0, 0.0, 0.0726], ["N", 0.1667, 0.3333, 0.0726], ["N", 0.3333, 0.6667, 0.0726], ["N", 0.3333, 0.1667, 0.0726], ["N", 0.5, 0.5, 0.0726], ["N", 0.6667, 0.8333, 0.0726], ["N", 0.5, 0.0, 0.0726], ["N", 0.6667, 0.3333, 0.0726], ["N", 0.8333, 0.6667, 0.0726], ["N", 0.8333, 0.1667, 0.0726], ["Ga", 0.0, 0.5, 0.1165], ["Ga", 0.1667, 0.8333, 0.1165], ["Ga", 0.0, 0.0, 0.1165], ["Ga", 0.1667, 0.3333, 0.1165], ["Ga", 0.3333, 0.6667, 0.1165], ["Ga", 0.3333, 0.1667, 0.1165], ["Ga", 0.5, 0.5, 0.1165], ["Ga", 0.6667, 0.8333, 0.1165], ["Ga", 0.5, 0.0, 0.1165], ["Ga", 0.6667, 0.3333, 0.1165], ["Ga", 0.8333, 0.6667, 0.1165], ["Ga", 0.8333, 0.1667, 0.1165], ["N", 0.1667, 0.6667, 0.1308], ["N", 0.3333, 1.0, 0.1308], ["N", 0.1667, 0.1667, 0.1308], ["N", 0.3333, 0.5, 0.1308], ["N", 0.5, 0.8333, 0.1308], ["N", 0.5, 0.3333, 0.1308], ["N", 0.6667, 0.6667, 0.1308], ["N", 0.8333, 1.0, 0.1308], ["N", 0.6667, 0.1667, 0.1308], ["N", 0.8333, 0.5, 0.1308], ["N", 0.0, 0.8333, 0.1308], ["N", 1.0, 0.3333, 0.1308], ["Ga", 0.1667, 0.6667, 0.1747], ["Ga", 0.3333, 1.0, 0.1747], ["Ga", 0.1667, 0.1667, 0.1747], ["Ga", 0.3333, 0.5, 0.1747], ["Ga", 0.5, 0.8333, 0.1747], ["Ga", 0.5, 0.3333, 0.1747], ["Ga", 0.6667, 0.6667, 0.1747], ["Ga", 0.8333, 1.0, 0.1747], ["Ga", 0.6667, 0.1667, 0.1747], ["Ga", 0.8333, 0.5, 0.1747], ["Ga", 0.0, 0.8333, 0.1747], ["Ga", 1.0, 0.3333, 0.1747], ["N", 0.0, 0.5, 0.189], ["N", 0.1667, 0.8333, 0.189], ["N", 0.0, 0.0, 0.189], ["N", 0.1667, 0.3333, 0.189], ["N", 0.3333, 0.6667, 0.189], ["N", 0.3333, 0.1667, 0.189], ["N", 0.5, 0.5, 0.189], ["N", 0.6667, 0.8333, 0.189], ["N", 0.5, 0.0, 0.189], ["N", 0.6667, 0.3333, 0.189], ["N", 0.8333, 0.6667, 0.189], ["N", 0.8333, 0.1667, 0.189], ["Ga", 0.0, 0.5, 0.2329], ["Ga", 0.1667, 0.8333, 0.2329], ["Ga", 0.0, 0.0, 0.2329], ["Ga", 0.1667, 0.3333, 0.2329], ["Ga", 0.3333, 0.6667, 0.2329], ["Ga", 0.3333, 0.1667, 0.2329], ["Ga", 0.5, 0.5, 0.2329], ["Ga", 0.6667, 0.8333, 0.2329], ["Ga", 0.5, 0.0, 0.2329], ["Ga", 0.6667, 0.3333, 0.2329], ["Ga", 0.8333, 0.6667, 0.2329], ["Ga", 0.8333, 0.1667, 0.2329], ["N", 0.1667, 0.6667, 0.2473], ["N", 0.3333, 1.0, 0.2473], ["N", 0.1667, 0.1667, 0.2473], ["N", 0.3333, 0.5, 0.2473], ["N", 0.5, 0.8333, 0.2473], ["N", 0.5, 0.3333, 0.2473], ["N", 0.6667, 0.6667, 0.2473], ["N", 0.8333, 1.0, 0.2473], ["N", 0.6667, 0.1667, 0.2473], ["N", 0.8333, 0.5, 0.2473], ["N", 0.0, 0.8333, 0.2473], ["N", 1.0, 0.3333, 0.2473], ["H", 0.3333, 1.0, 0.2701], ["H", 0.1667, 0.1667, 0.2701], ["H", 0.3333, 0.5, 0.2701], ["H", 0.5, 0.8333, 0.2701], ["H", 0.6667, 0.6667, 0.2701], ["H", 0.6667, 0.1667, 0.2701], ["H", 0.8333, 0.5, 0.2701], ["H", 0.0, 0.8333, 0.2701], ["H", 1.0, 0.3333, 0.2701], ["O", 0.1482, 0.3539, 0.6672], ["O", 0.5252, 0.9886, 0.6722], ["O", 0.19, 0.8254, 0.853], ["Ga", 0.3362, 0.9686, 0.8338], ["O", 0.1976, 0.6574, 0.7769], ["Hf", 0.7802, 0.3291, 0.8323], ["O", 0.374, 0.3162, 0.9051], ["O", 0.1704, 0.8446, 0.9605], ["Ga", 0.3491, 0.9997, 0.9362], ["O", 0.9979, 0.0115, 0.8536], ["O", 0.2386, 0.4057, 0.8789], ["O", 0.8791, 0.4537, 0.7968], ["Ga", 0.8456, 0.8588, 0.8684], ["O", 0.8498, 0.1577, 0.9606], ["Ga", 0.3161, 0.4693, 0.687], ["O", 0.9814, 0.287, 0.7718], ["Ga", 0.3165, 0.131, 0.7544], ["O", 0.1685, 0.3597, 0.9551], ["Hf", 0.9224, 0.1631, 0.8635], ["O", 0.6967, 0.0211, 0.7761], ["Hf", 0.191, 0.983, 0.6945], ["N", 0.3088, 0.132, 0.8403], ["O", 0.9052, 0.527, 0.8576], ["O", 0.6326, 0.3246, 0.6709], ["O", 0.5386, 0.6818, 0.7259], ["O", 0.3245, 0.6625, 0.9603], ["O", 0.9454, 0.733, 0.7845], ["Hf", 0.2783, 0.843, 0.7583], ["O", 0.4599, 0.4564, 0.6672], ["O", 0.4658, 0.9645, 0.9618], ["O", 0.4469, 0.4465, 0.8334], ["O", 0.1458, 0.0835, 0.7325], ["O", 0.3536, 0.6442, 0.6714], ["Hf", 0.1067, 0.6407, 0.8686], ["Ga", 0.1317, 0.1062, 0.8236], ["Ga", 0.3496, 0.7134, 0.8077], ["O", 0.1082, 0.4475, 0.7263], ["O", 0.9653, 0.1973, 0.9097], ["O", 0.6362, 0.0044, 0.916], ["Ga", 0.8364, 0.5127, 0.942], ["O", 0.1805, 0.5755, 0.834], ["Hf", 0.8599, 0.979, 0.6972], ["O", 0.6062, 0.218, 0.804], ["O", 0.0237, 0.6921, 0.9101], ["O", 0.9784, 0.1652, 0.7182], ["Hf", 0.4494, 0.4949, 0.7573], ["Hf", 0.0151, 0.9046, 0.7627], ["O", 0.2006, 0.0082, 0.9114], ["Ga", 0.8851, 0.1186, 0.7926], ["Hf", 0.4893, 0.3127, 0.8117], ["Hf", 0.9842, 0.3267, 0.6942], ["O", 0.8737, 0.6806, 0.9596], ["N", 0.3588, 0.2829, 0.7763], ["Ga", 0.6015, 0.0424, 0.8106], ["Ga", 0.9897, 0.3174, 0.9419], ["O", 0.8258, 0.6342, 0.6725], ["N", 0.0357, 0.0803, 0.7863], ["Ga", 0.746, 0.5265, 0.8721], ["Hf", 0.6068, 0.6542, 0.8181], ["O", 0.8445, 0.8702, 0.7355], ["Ga", 0.6747, 0.1173, 0.6942], ["Hf", 0.2677, 0.4499, 0.8375], ["O", 0.6675, 0.8562, 0.9582], ["Hf", 0.819, 0.0023, 0.9283], ["Hf", 0.0256, 0.481, 0.7642], ["Hf", 0.5041, 0.8021, 0.6969], ["N", 0.6237, 0.5147, 0.7876], ["O", 0.7069, 0.4762, 0.9113], ["O", 0.9508, 0.4654, 0.6704], ["O", 0.5176, 0.0284, 0.8519], ["O", 0.0955, 0.2575, 0.8341], ["O", 0.4103, 0.8455, 0.7295], ["O", 0.3925, 0.1142, 0.7192], ["O", 0.4922, 0.6835, 0.7813], ["O", 0.7513, 0.8237, 0.7964], ["Ga", 0.8051, 0.5578, 0.7762], ["O", 0.6816, 0.3611, 0.9618], ["O", 0.2619, 0.4437, 0.779], ["O", 0.7901, 0.2513, 0.8763], ["O", 0.3765, 0.1601, 0.9599], ["O", 0.7873, 0.2835, 0.7115], ["O", 0.6331, 0.3719, 0.8493], ["O", 0.1963, 0.8463, 0.6689], ["O", 0.6833, 0.9738, 0.7173], ["O", 0.9754, 0.9857, 0.9579], ["O", 0.4692, 0.6531, 0.9115], ["O", 0.1295, 0.8432, 0.7307], ["Hf", 0.5167, 0.329, 0.9352], ["O", 0.8642, 0.8487, 0.9093], ["Hf", 0.3167, 0.4649, 0.919], ["Hf", 0.1615, 0.6655, 0.938], ["N", 0.8033, 0.1509, 0.8261], ["O", 0.3283, 0.8355, 0.9152], ["O", 0.8354, 0.1388, 0.6694], ["O", 0.4434, 0.6694, 0.8363], ["N", 0.3274, 0.3751, 0.7208], ["Hf", 0.6628, 0.842, 0.7584], ["Ga", 0.3167, 0.1481, 0.8836], ["Ga", 0.6108, 0.1076, 0.8866], ["O", 0.8948, 0.5319, 0.741], ["O", 0.6195, 0.444, 0.7226], ["O", 0.3169, 0.1542, 0.6679], ["O", 0.0157, 0.9804, 0.672], ["N", 0.9821, 0.4788, 0.9556], ["N", 0.4076, 0.9044, 0.8006], ["Hf", 0.1431, 0.2625, 0.7522], ["O", 0.7388, 0.6791, 0.8553], ["O", 0.4798, 0.1487, 0.906], ["Hf", 0.4626, 0.3115, 0.6966], ["O", 0.6853, 0.84, 0.6707], ["Hf", 0.0219, 0.86, 0.9323], ["Hf", 0.7935, 0.4802, 0.6991], ["Hf", 0.4906, 0.8185, 0.9334], ["O", 0.1655, 0.5535, 0.9044], ["O", 0.7761, 0.9749, 0.8785], ["O", 0.2256, 0.9777, 0.7798], ["O", 0.4657, 0.4582, 0.9565]]}, "structure_after_r2scan": {"lattice_angstrom": [[9.567, 5.524, 0.0], [-9.567, 5.524, 0.0], [0.0, 0.0, 44.602]], "sites_fractional": [["Ga", 0.9902, 0.498, 0.6287], ["Ga", 0.1662, 0.8321, 0.6302], ["Ga", 0.0005, 0.9961, 0.63], ["Ga", 0.1615, 0.3336, 0.6264], ["Ga", 0.3316, 0.6631, 0.6288], ["Ga", 0.3302, 0.1652, 0.6278], ["Ga", 0.4966, 0.4965, 0.6271], ["Ga", 0.6672, 0.8318, 0.6301], ["Ga", 0.4989, 0.0001, 0.63], ["Ga", 0.661, 0.3331, 0.6297], ["Ga", 0.8297, 0.6631, 0.6319], ["Ga", 0.8301, 0.1622, 0.6273], ["N", 0.1639, 0.6634, 0.616], ["N", 0.3336, 0.9989, 0.6147], ["N", 0.162, 0.1651, 0.6147], ["N", 0.3305, 0.4991, 0.6133], ["N", 0.499, 0.8325, 0.6157], ["N", 0.4963, 0.33, 0.6135], ["N", 0.6648, 0.6655, 0.6154], ["N", 0.8344, 0.9969, 0.6149], ["N", 0.6643, 0.1666, 0.6153], ["N", 0.8256, 0.4982, 0.6142], ["N", 0.9974, 0.8294, 0.6157], ["N", 0.9933, 0.3319, 0.6137], ["Ga", 0.1663, 0.6664, 0.5715], ["Ga", 0.3337, 0.9996, 0.5711], ["Ga", 0.1657, 0.1659, 0.5708], ["Ga", 0.3334, 0.5004, 0.5702], ["Ga", 0.5002, 0.8335, 0.5715], ["Ga", 0.5, 0.3328, 0.5705], ["Ga", 0.6675, 0.667, 0.5715], ["Ga", 0.8339, 0.9992, 0.571], ["Ga", 0.6659, 0.1671, 0.5712], ["Ga", 0.8318, 0.5, 0.5711], ["Ga", 0.9992, 0.8322, 0.5717], ["Ga", 0.9988, 0.3335, 0.5704], ["N", 0.0, 0.5, 0.5565], ["N", 0.1667, 0.8333, 0.5565], ["N", 0.0, 0.0, 0.5565], ["N", 0.1667, 0.3333, 0.5565], ["N", 0.3333, 0.6667, 0.5565], ["N", 0.3333, 0.1667, 0.5565], ["N", 0.5, 0.5, 0.5565], ["N", 0.6667, 0.8333, 0.5565], ["N", 0.5, 0.0, 0.5565], ["N", 0.6667, 0.3333, 0.5565], ["N", 0.8333, 0.6667, 0.5565], ["N", 0.8333, 0.1667, 0.5565], ["Ga", 0.0, 0.5, 0.5126], ["Ga", 0.1667, 0.8333, 0.5126], ["Ga", 0.0, 0.0, 0.5126], ["Ga", 0.1667, 0.3333, 0.5126], ["Ga", 0.3333, 0.6667, 0.5126], ["Ga", 0.3333, 0.1667, 0.5126], ["Ga", 0.5, 0.5, 0.5126], ["Ga", 0.6667, 0.8333, 0.5126], ["Ga", 0.5, 0.0, 0.5126], ["Ga", 0.6667, 0.3333, 0.5126], ["Ga", 0.8333, 0.6667, 0.5126], ["Ga", 0.8333, 0.1667, 0.5126], ["N", 0.1667, 0.6667, 0.4983], ["N", 0.3333, 1.0, 0.4983], ["N", 0.1667, 0.1667, 0.4983], ["N", 0.3333, 0.5, 0.4983], ["N", 0.5, 0.8333, 0.4983], ["N", 0.5, 0.3333, 0.4983], ["N", 0.6667, 0.6667, 0.4983], ["N", 0.8333, 1.0, 0.4983], ["N", 0.6667, 0.1667, 0.4983], ["N", 0.8333, 0.5, 0.4983], ["N", 0.0, 0.8333, 0.4983], ["N", 1.0, 0.3333, 0.4983], ["Ga", 0.1667, 0.6667, 0.4544], ["Ga", 0.3333, 1.0, 0.4544], ["Ga", 0.1667, 0.1667, 0.4544], ["Ga", 0.3333, 0.5, 0.4544], ["Ga", 0.5, 0.8333, 0.4544], ["Ga", 0.5, 0.3333, 0.4544], ["Ga", 0.6667, 0.6667, 0.4544], ["Ga", 0.8333, 1.0, 0.4544], ["Ga", 0.6667, 0.1667, 0.4544], ["Ga", 0.8333, 0.5, 0.4544], ["Ga", 0.0, 0.8333, 0.4544], ["Ga", 1.0, 0.3333, 0.4544], ["N", 0.0, 0.5, 0.44], ["N", 0.1667, 0.8333, 0.44], ["N", 0.0, 0.0, 0.44], ["N", 0.1667, 0.3333, 0.44], ["N", 0.3333, 0.6667, 0.44], ["N", 0.3333, 0.1667, 0.44], ["N", 0.5, 0.5, 0.44], ["N", 0.6667, 0.8333, 0.44], ["N", 0.5, 0.0, 0.44], ["N", 0.6667, 0.3333, 0.44], ["N", 0.8333, 0.6667, 0.44], ["N", 0.8333, 0.1667, 0.44], ["Ga", 0.0, 0.5, 0.3961], ["Ga", 0.1667, 0.8333, 0.3961], ["Ga", 0.0, 0.0, 0.3961], ["Ga", 0.1667, 0.3333, 0.3961], ["Ga", 0.3333, 0.6667, 0.3961], ["Ga", 0.3333, 0.1667, 0.3961], ["Ga", 0.5, 0.5, 0.3961], ["Ga", 0.6667, 0.8333, 0.3961], ["Ga", 0.5, 0.0, 0.3961], ["Ga", 0.6667, 0.3333, 0.3961], ["Ga", 0.8333, 0.6667, 0.3961], ["Ga", 0.8333, 0.1667, 0.3961], ["N", 0.1667, 0.6667, 0.3818], ["N", 0.3333, 1.0, 0.3818], ["N", 0.1667, 0.1667, 0.3818], ["N", 0.3333, 0.5, 0.3818], ["N", 0.5, 0.8333, 0.3818], ["N", 0.5, 0.3333, 0.3818], ["N", 0.6667, 0.6667, 0.3818], ["N", 0.8333, 1.0, 0.3818], ["N", 0.6667, 0.1667, 0.3818], ["N", 0.8333, 0.5, 0.3818], ["N", 0.0, 0.8333, 0.3818], ["N", 1.0, 0.3333, 0.3818], ["H", 0.3333, 1.0, 0.3589], ["H", 0.1667, 0.1667, 0.3589], ["H", 0.3333, 0.5, 0.3589], ["H", 0.5, 0.8333, 0.3589], ["H", 0.6667, 0.6667, 0.3589], ["H", 0.6667, 0.1667, 0.3589], ["H", 0.8333, 0.5, 0.3589], ["H", 0.0, 0.8333, 0.3589], ["H", 1.0, 0.3333, 0.3589], ["Ga", 0.0019, 0.5005, 0.9977], ["Ga", 0.17, 0.8374, 0.0007], ["Ga", 0.9999, 0.0041, 0.9995], ["Ga", 0.171, 0.3373, 0.9993], ["Ga", 0.3339, 0.6671, 0.9995], ["Ga", 0.3407, 0.1681, 0.0008], ["Ga", 0.5032, 0.4988, 1.0], ["Ga", 0.6703, 0.838, 0.999], ["Ga", 0.499, 0.999, 0.0015], ["Ga", 0.6739, 0.3374, 0.0024], ["Ga", 0.8413, 0.6733, 0.9998], ["Ga", 0.8349, 0.1664, 0.0013], ["N", 0.1674, 0.6675, 0.0133], ["N", 0.3337, 0.0007, 0.0159], ["N", 0.1712, 0.17, 0.0128], ["N", 0.3376, 0.5026, 0.0139], ["N", 0.5013, 0.8309, 0.0145], ["N", 0.5051, 0.3356, 0.0155], ["N", 0.6703, 0.6692, 0.0125], ["N", 0.8344, 0.0004, 0.0152], ["N", 0.6681, 0.1668, 0.0146], ["N", 0.8412, 0.5063, 0.0147], ["N", 0.0047, 0.8401, 0.0146], ["N", 0.0037, 0.3367, 0.0141], ["Ga", 0.1664, 0.6664, 0.0576], ["Ga", 0.3331, 0.9999, 0.0589], ["Ga", 0.1671, 0.1671, 0.0575], ["Ga", 0.3339, 0.5005, 0.0579], ["Ga", 0.5002, 0.8325, 0.058], ["Ga", 0.5004, 0.3337, 0.0587], ["Ga", 0.6673, 0.6673, 0.0574], ["Ga", 0.8333, 0.9996, 0.0584], ["Ga", 0.6667, 0.1664, 0.0584], ["Ga", 0.8354, 0.5016, 0.0582], ["Ga", 0.0007, 0.8345, 0.0581], ["Ga", 0.0008, 0.3345, 0.0579], ["N", 0.0, 0.5, 0.0726], ["N", 0.1667, 0.8333, 0.0726], ["N", 0.0, 0.0, 0.0726], ["N", 0.1667, 0.3333, 0.0726], ["N", 0.3333, 0.6667, 0.0726], ["N", 0.3333, 0.1667, 0.0726], ["N", 0.5, 0.5, 0.0726], ["N", 0.6667, 0.8333, 0.0726], ["N", 0.5, 0.0, 0.0726], ["N", 0.6667, 0.3333, 0.0726], ["N", 0.8333, 0.6667, 0.0726], ["N", 0.8333, 0.1667, 0.0726], ["Ga", 0.0, 0.5, 0.1165], ["Ga", 0.1667, 0.8333, 0.1165], ["Ga", 0.0, 0.0, 0.1165], ["Ga", 0.1667, 0.3333, 0.1165], ["Ga", 0.3333, 0.6667, 0.1165], ["Ga", 0.3333, 0.1667, 0.1165], ["Ga", 0.5, 0.5, 0.1165], ["Ga", 0.6667, 0.8333, 0.1165], ["Ga", 0.5, 0.0, 0.1165], ["Ga", 0.6667, 0.3333, 0.1165], ["Ga", 0.8333, 0.6667, 0.1165], ["Ga", 0.8333, 0.1667, 0.1165], ["N", 0.1667, 0.6667, 0.1308], ["N", 0.3333, 1.0, 0.1308], ["N", 0.1667, 0.1667, 0.1308], ["N", 0.3333, 0.5, 0.1308], ["N", 0.5, 0.8333, 0.1308], ["N", 0.5, 0.3333, 0.1308], ["N", 0.6667, 0.6667, 0.1308], ["N", 0.8333, 1.0, 0.1308], ["N", 0.6667, 0.1667, 0.1308], ["N", 0.8333, 0.5, 0.1308], ["N", 0.0, 0.8333, 0.1308], ["N", 1.0, 0.3333, 0.1308], ["Ga", 0.1667, 0.6667, 0.1747], ["Ga", 0.3333, 1.0, 0.1747], ["Ga", 0.1667, 0.1667, 0.1747], ["Ga", 0.3333, 0.5, 0.1747], ["Ga", 0.5, 0.8333, 0.1747], ["Ga", 0.5, 0.3333, 0.1747], ["Ga", 0.6667, 0.6667, 0.1747], ["Ga", 0.8333, 1.0, 0.1747], ["Ga", 0.6667, 0.1667, 0.1747], ["Ga", 0.8333, 0.5, 0.1747], ["Ga", 0.0, 0.8333, 0.1747], ["Ga", 1.0, 0.3333, 0.1747], ["N", 0.0, 0.5, 0.189], ["N", 0.1667, 0.8333, 0.189], ["N", 0.0, 0.0, 0.189], ["N", 0.1667, 0.3333, 0.189], ["N", 0.3333, 0.6667, 0.189], ["N", 0.3333, 0.1667, 0.189], ["N", 0.5, 0.5, 0.189], ["N", 0.6667, 0.8333, 0.189], ["N", 0.5, 0.0, 0.189], ["N", 0.6667, 0.3333, 0.189], ["N", 0.8333, 0.6667, 0.189], ["N", 0.8333, 0.1667, 0.189], ["Ga", 0.0, 0.5, 0.2329], ["Ga", 0.1667, 0.8333, 0.2329], ["Ga", 0.0, 0.0, 0.2329], ["Ga", 0.1667, 0.3333, 0.2329], ["Ga", 0.3333, 0.6667, 0.2329], ["Ga", 0.3333, 0.1667, 0.2329], ["Ga", 0.5, 0.5, 0.2329], ["Ga", 0.6667, 0.8333, 0.2329], ["Ga", 0.5, 0.0, 0.2329], ["Ga", 0.6667, 0.3333, 0.2329], ["Ga", 0.8333, 0.6667, 0.2329], ["Ga", 0.8333, 0.1667, 0.2329], ["N", 0.1667, 0.6667, 0.2473], ["N", 0.3333, 1.0, 0.2473], ["N", 0.1667, 0.1667, 0.2473], ["N", 0.3333, 0.5, 0.2473], ["N", 0.5, 0.8333, 0.2473], ["N", 0.5, 0.3333, 0.2473], ["N", 0.6667, 0.6667, 0.2473], ["N", 0.8333, 1.0, 0.2473], ["N", 0.6667, 0.1667, 0.2473], ["N", 0.8333, 0.5, 0.2473], ["N", 0.0, 0.8333, 0.2473], ["N", 1.0, 0.3333, 0.2473], ["H", 0.3333, 1.0, 0.2701], ["H", 0.1667, 0.1667, 0.2701], ["H", 0.3333, 0.5, 0.2701], ["H", 0.5, 0.8333, 0.2701], ["H", 0.6667, 0.6667, 0.2701], ["H", 0.6667, 0.1667, 0.2701], ["H", 0.8333, 0.5, 0.2701], ["H", 0.0, 0.8333, 0.2701], ["H", 1.0, 0.3333, 0.2701], ["O", 0.1483, 0.3666, 0.6667], ["O", 0.5218, 0.9982, 0.6719], ["O", 0.1732, 0.8614, 0.8485], ["Ga", 0.3288, 0.0002, 0.8304], ["O", 0.1892, 0.6875, 0.7765], ["Hf", 0.7637, 0.3491, 0.8317], ["O", 0.4007, 0.3398, 0.9058], ["O", 0.1734, 0.846, 0.9583], ["Ga", 0.3507, 0.0073, 0.9366], ["O", 0.9956, 0.0466, 0.8521], ["O", 0.2199, 0.4061, 0.8944], ["O", 0.8691, 0.4702, 0.7966], ["Ga", 0.8483, 0.8866, 0.8658], ["O", 0.8573, 0.1685, 0.9608], ["Ga", 0.3173, 0.4802, 0.6865], ["O", 0.97, 0.3048, 0.77], ["Ga", 0.3125, 0.1578, 0.7566], ["O", 0.1739, 0.3593, 0.9576], ["Hf", 0.9183, 0.1894, 0.8629], ["O", 0.6881, 0.0455, 0.7756], ["Hf", 0.1825, 0.9957, 0.6958], ["N", 0.3068, 0.1627, 0.8414], ["O", 0.8835, 0.5475, 0.855], ["O", 0.6291, 0.3233, 0.6713], ["O", 0.5381, 0.7024, 0.7281], ["O", 0.3214, 0.6567, 0.9567], ["O", 0.9269, 0.7544, 0.7863], ["Hf", 0.2806, 0.8711, 0.7582], ["O", 0.459, 0.462, 0.6671], ["O", 0.4626, 0.9623, 0.9623], ["O", 0.4201, 0.4721, 0.8365], ["O", 0.1419, 0.1009, 0.7337], ["O", 0.3576, 0.6563, 0.6711], ["Hf", 0.0864, 0.6723, 0.8604], ["Ga", 0.1381, 0.1567, 0.8245], ["Ga", 0.3409, 0.7331, 0.8083], ["O", 0.0931, 0.4777, 0.7236], ["O", 0.9595, 0.2083, 0.9094], ["O", 0.6378, 0.0177, 0.9164], ["Ga", 0.8484, 0.5234, 0.9407], ["O", 0.1728, 0.5971, 0.8312], ["Hf", 0.854, 0.9941, 0.6987], ["O", 0.5874, 0.2412, 0.8049], ["O", 0.0231, 0.7085, 0.9072], ["O", 0.9781, 0.1835, 0.7176], ["Hf", 0.4319, 0.5163, 0.7577], ["Hf", 0.0137, 0.9281, 0.7651], ["O", 0.2068, 0.0254, 0.9121], ["Ga", 0.8757, 0.1416, 0.7921], ["Hf", 0.4753, 0.3439, 0.814], ["Hf", 0.9833, 0.3424, 0.6933], ["O", 0.8799, 0.6884, 0.959], ["N", 0.3386, 0.3067, 0.7785], ["Ga", 0.5934, 0.066, 0.8104], ["Ga", 0.0015, 0.3262, 0.9418], ["O", 0.8178, 0.6397, 0.6722], ["N", 0.0316, 0.1099, 0.7879], ["Ga", 0.731, 0.5473, 0.8727], ["Hf", 0.5896, 0.6778, 0.8206], ["O", 0.8405, 0.8961, 0.7387], ["Ga", 0.6699, 0.136, 0.6933], ["Hf", 0.2689, 0.5035, 0.8554], ["O", 0.6691, 0.8635, 0.9576], ["Hf", 0.8216, 0.0162, 0.927], ["Hf", 0.0263, 0.5031, 0.7638], ["Hf", 0.5016, 0.8167, 0.6974], ["N", 0.6107, 0.5395, 0.7895], ["O", 0.713, 0.4901, 0.9119], ["O", 0.9435, 0.4734, 0.6688], ["O", 0.5106, 0.0516, 0.8513], ["O", 0.1114, 0.3105, 0.8404], ["O", 0.4045, 0.8588, 0.7293], ["O", 0.3873, 0.1288, 0.7222], ["O", 0.4766, 0.7041, 0.7838], ["O", 0.7339, 0.8507, 0.8005], ["Ga", 0.794, 0.576, 0.7771], ["O", 0.6988, 0.3665, 0.9615], ["O", 0.2421, 0.4753, 0.7702], ["O", 0.7842, 0.2722, 0.8766], ["O", 0.3857, 0.1675, 0.9608], ["O", 0.7882, 0.2982, 0.7119], ["O", 0.6153, 0.3926, 0.8509], ["O", 0.183, 0.856, 0.6702], ["O", 0.6779, 0.991, 0.7173], ["O", 0.9771, 0.9922, 0.9583], ["O", 0.471, 0.6607, 0.9103], ["O", 0.1215, 0.8619, 0.7329], ["Hf", 0.5338, 0.3302, 0.935], ["O", 0.8782, 0.8752, 0.9068], ["Hf", 0.3464, 0.4749, 0.9276], ["Hf", 0.1677, 0.6766, 0.9289], ["N", 0.7984, 0.178, 0.8257], ["O", 0.34, 0.8537, 0.9138], ["O", 0.8297, 0.149, 0.6693], ["O", 0.4369, 0.7064, 0.841], ["N", 0.3264, 0.3883, 0.7204], ["Hf", 0.6552, 0.8633, 0.7605], ["Ga", 0.3223, 0.1677, 0.8842], ["Ga", 0.6111, 0.1167, 0.8855], ["O", 0.8897, 0.5547, 0.7419], ["O", 0.6198, 0.4512, 0.7224], ["O", 0.3152, 0.1607, 0.6689], ["O", 0.0092, 0.992, 0.6731], ["N", 0.0001, 0.4945, 0.9527], ["N", 0.403, 0.9263, 0.8004], ["Hf", 0.1326, 0.2783, 0.7523], ["O", 0.7296, 0.7027, 0.8563], ["O", 0.4832, 0.1568, 0.9069], ["Hf", 0.4611, 0.3206, 0.6977], ["O", 0.6833, 0.8507, 0.6714], ["Hf", 0.0249, 0.8734, 0.9315], ["Hf", 0.7941, 0.492, 0.7002], ["Hf", 0.4958, 0.8287, 0.9325], ["O", 0.1761, 0.6006, 0.8897], ["O", 0.7739, 0.9959, 0.878], ["O", 0.2232, 0.0027, 0.782], ["O", 0.4859, 0.4625, 0.9588]]}, "definitions": "The barrier for holes is the channel's valence edge less the insulator's, and that for electrons is the insulator's conduction edge less the channel's. By our own rule, the glass's valence edge passes over one filled level for every 20 anions, which in oxides usually puts it 0.2 to 0.7 eV under the highest, and with nitrogen can put it further. Its conduction edge passes over up to as many empty levels that are spread over fewer than ten atoms.", "run_times": ["r²SCAN and HSE06 on the channel's crystal (4 atoms): 11 s on 16 vCPUs (Intel Xeon).", "melt, quench and vibrations of the glass with PET-MAD, 6 runs (109 atoms): 2,004 to 2,450 s each on 4 vCPUs (AMD EPYC).", "r²SCAN relaxation of the glass in the DFT code, 6 runs (109 atoms): 331 to 1,352 s each on 16 vCPUs (Intel Xeon).", "levels of the glass in the DFT code, once with HSE06 and twice with dielectric-dependent PBE0, 6 runs (109 atoms): 667 to 1,414 s each on 16 vCPUs (Intel Xeon).", "melt and quench of the insulator on the channel with PET-MAD, 10 runs (285 atoms): 552 to 1,284 s each on 16 vCPUs (AMD EPYC, Intel Xeon).", "r²SCAN relaxation of the stack in the DFT code, 10 runs (375 atoms): 332 to 1,032 s each on 16 vCPUs (AMD EPYC, Intel Xeon)."]}